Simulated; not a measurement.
{"property": "adsorption energy", "adsorbate": "SiH2", "adsorbate_name": "silylene", "adsorbate_formula": "H2Si", "surface": "a free monolayer of MoS₂", "series": ["Adsorption of SiHx on a free monolayer of MoS₂, changing the number of H"], "definition": "The energy of the slab with one adsorbate, less those of the relaxed clean slab and the free adsorbate, so that a negative one means binding. It has no zero-point, thermal or spin–orbit term.", "method": "Plane-wave PAW DFT, with a dipole correction and Gaussian smearing of 0.01 eV, extrapolated to none. r²SCAN+rVV10 relaxed the slabs at a cutoff of 570 eV with a shifted 2×2 mesh. rev-vdW-DF2, RPBE-D3, HSE06-D3 and ωB97M-V are self-consistent single points on those structures, at 510 eV (570 for ωB97M-V). D3 is the dftd3 library's, with zero damping for RPBE and Becke–Johnson damping for HSE06. The free adsorbate is in a box, at Γ. The DFT code's cutoffs are the middle of a smooth edge, and its single points have its search for lower electronic states. The slab's runs have no spin, and that with the adsorbate was tested for a magnetic state.", "slab": "The sheet has the bulk crystal's lattice, and one atom is held so that it can't drift. Its cell has 32 S and 16 Mo, and one adsorbate on one side, which is 0.72 per nm².", "search": "The learned potential PET-MAD with D3 proposed poses from 80 starts and 24 further moves. DFT took a few steps in 3 trials, and went on to relax 2. The search was for the whole molecule, and didn't look for its reactions, whose products may lie much lower. Starts were put in contact, so a barrier may lie between the gas and a structure here.", "known_errors": "Against 9 measured energies of hydrocarbons, N₂ and CO on graphite or graphene, r²SCAN+rVV10 passed our check. It missed them by 0.01 eV on average (3% of their mean), and changes between like cases by 0.02 eV (7%). The other methods' errors in the energies were 6% in rev-vdW-DF2 and 6% in RPBE-D3. None of those adsorbates had Si, so this case counts as unchecked. In 76 adsorptions of molecules on silicon and, less often, its oxide and nitride, mostly weak ones, the mean differences from our values corrected to CCSD(T) were 8% (0.05 eV) for r²SCAN+rVV10, 10% for rev-vdW-DF2, 12% for ωB97M-V, 15% for RPBE-D3 and 17% for HSE06-D3. In 70 random cases, two searches that were at least as thorough as this one differed by over 0.05 eV in five (by up to 1.2 eV, or about 50%), and in a sixth only one of them found a minimum with the molecule whole. So a lower structure is missed in a few per cent or more. In 25 cases, 1.3 to 2 times the area moved the energy by 0.02 eV on average (1%), and 0.19 at most. In 27 cases on nine crystalline faces, a slab half as thick again moved it by 0.01 eV on average (1%) and 0.08 at most, but on rutile TiO₂(110) the thickness moved it by up to 0.3 eV (12%).", "adsorption_energy_eV": {"r²SCAN+rVV10": -1.22, "rev-vdW-DF2": -1.13, "RPBE-D3": -1.21, "HSE06-D3": -1.36, "ωB97M-V": -0.85}, "agreement": "The 5 functionals agree on the sign. They span 0.51 eV, or 42% of r²SCAN+rVV10's value.", "in_r²SCAN+rVV10": {"geometry": {"about": "A bond here is a distance within 0.4 Å of the sum of two covalent radii, or 0.3 Å with H.", "binding": "Its Si is bonded to 1 S of the surface.", "bonds_to_the_surface": {"adsorbate Si (which had bonds to 2 H) to surface S (which had bonds to 3 Mo)": {"ang": [2.26], "bond_index_ICOBI": [0.73]}}, "height_of_its_lowest_Si_over_the_outermost_S_ang": 2.2, "its_most_changed_bonds_free_and_adsorbed_ang": {"Si–H": [[1.523, 1.515], [1.523, 1.515]]}, "angles_free_and_adsorbed_deg": {"at its bonded Si": [[90.8], [97.8]]}, "largest_move_in_the_slab_but_for_H_ang": {"Mo": 0.05}, "shortest_distance_to_its_periodic_images_ang": 10.41}, "parts_of_the_energy_eV": {"straining_the_slab": 0.02, "straining_the_adsorbate": 0.03, "joining_the_two_in_those_shapes": -1.27}, "rVV10's_term_within_the_whole_eV": -0.19, "bader_charges_e": {"net_on_the_adsorbate's_atoms": 0.25, "at_its_closest_bonds_before_and_after": {"adsorbate Si (which had bonds to 2 H)": [1.39, 1.56], "surface S (which had bonds to 3 Mo)": [-0.66, -0.92]}}, "dipole_of_the_free_adsorbate_debye": 0.19, "shift_of_the_vacuum_level_on_adsorption_eV": 0.12, "vibrations": {"about": "Harmonic and unscaled. The slab is fixed but for atoms bonded to the adsorbate (unless 6.5 or more times as heavy as their partner), so some modes are partly the slab's. The zero-point change is with all of it fixed. The adsorbed list has only modes with over 12% of their kinetic energy on the adsorbate. Modes against the surface are rough, and those under 100 cm⁻¹ aren't listed.", "free_per_cm": [2041, 2038, 1010], "adsorbed_per_cm": [2060, 2042, 915, 618, 590, 429, 202, 123], "change_of_zero_point_energy_on_adsorption_eV": 0.1}, "structure": {"about": "In Å, from the slab's nearest atom, with z along the outward normal.", "cell_ang": [[12.693, 0.0, 0.0], [-6.346, 10.992, 0.0], [0.0, 0.0, 20.0]], "adsorbate": ["Si 0.36 -0.20 2.22", "H -1.05 -0.71 2.42", "H 0.08 1.28 2.42"], "nearest_atoms_of_the_slab": ["S 0.00 0.00 0.00", "S 1.58 2.76 0.02", "S -1.60 -2.75 0.02", "S -1.60 2.75 0.01", "S -3.18 0.01 0.01", "S 3.17 0.01 0.02", "S 1.58 -2.75 0.02", "Mo 1.60 0.93 -1.53", "Mo 0.00 -1.85 -1.53", "Mo -1.61 0.93 -1.56"]}}, "orbital_levels_from_the_vacuum_eV": {"about": "A thin slab's edges differ from a thick crystal's, and may be those of either face. An empty level within 1.2 eV of the vacuum is left out.", "r²SCAN+rVV10": {"clean_slab_over_the_whole_zone": {"highest_filled": -6.16, "lowest_empty": -4.4}, "free_adsorbate": {"highest_filled": -6.02, "lowest_empty": -3.78}, "clean_slab_on_the_mesh": {"highest_filled": -6.19, "lowest_empty": -4.34}, "with_the_adsorbate_on_the_mesh": {"highest_filled": -5.67, "lowest_empty": -4.47, "shares_of_those_on_the_adsorbate": [0.7, 0.0]}}, "HSE06": {"clean_slab_over_the_whole_zone": {"highest_filled": -6.38, "lowest_empty": -4.23}, "free_adsorbate": {"highest_filled": -6.49, "lowest_empty": -3.48}, "clean_slab_on_the_mesh": {"highest_filled": -6.44, "lowest_empty": -4.16}, "with_the_adsorbate_on_the_mesh": {"highest_filled": -5.91, "lowest_empty": -4.33, "shares_of_those_on_the_adsorbate": [0.7, 0.0]}}}, "runs_below": "They are those on the slab with its adsorbate, and any that ran out of memory. The references' had like inputs, and are left out with their warnings. The first steps were stopped after six on purpose, which the DFT code can call a failure.", "run_times": ["search for poses with the learned potential PET-MAD-S 1.6.0 and D3 (51 atoms): 175 s on 16 vCPUs (AMD EPYC).", "r²SCAN+rVV10 first steps from several poses in the DFT code (51 atoms): 168 s on 8 vCPUs (AMD EPYC).", "r²SCAN+rVV10 relaxation, 2 runs (51 atoms): 47 to 209 s each on 8 vCPUs (AMD EPYC).", "r²SCAN+rVV10 forces at displaced structures, for vibrations, in the DFT code (51 atoms): 846 s on 8 vCPUs (AMD EPYC).", "r²SCAN+rVV10 single point (51 atoms): 430 s on 8 vCPUs (AMD EPYC).", "rev-vdW-DF2 and RPBE single points (51 atoms): 111 s on 8 vCPUs (Intel Xeon).", "HSE06 single point (51 atoms): 521 s on 8 vCPUs (AMD EPYC).", "run in the DFT code that needed more memory: 3,464 s on 8 vCPUs (Intel Xeon).", "ωB97M-V single point (51 atoms): 1,683 s on 16 vCPUs (Intel Xeon)."]}